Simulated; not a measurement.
{"formula": "CaGa2Br8", "space_group": "C2/m", "property": "refractive index and optical absorption", "method": {"name": "r²SCAN+rVV10 by independent particles, moved to HSE06's gap, without excitons, local fields, phonons or spin–orbit coupling", "program": "dft", "known_error": "In our tests on 54 crystals with direct gaps over 1.2 eV, it missed the refractive index measured below the gap by 3% on average, while Abbe numbers were about a quarter too high, and absorption near the edge was often only half the measured."}, "notes": ["Local fields would lower the index and the absorption most for light polarised perpendicular to its chains.", "The onsets rest on HSE06's gap, which is too narrow in such halides, and leave out excitons, which lower a real edge and so take back part of that error. In our tests on five, that gap lay from 1.5 eV under the measured edge of absorption to 0.3 above it.", "The remaining notes are on the crystal's structure and ground state.", "The gap of a halide in r²SCAN+rVV10 is typically 25 to 35% too narrow, by our tests."], "caution": "Some of these results are doubtful; see the notes after them.", "values": {"refractive_index_at_long_wavelengths": 1.81, "electronic_permittivity": 3.29, "refractive_index_at_589_nm": 1.85, "refractive_index_at_589_nm_by_polarisation": {"along b": 1.82, "at 28° from c": 1.86, "at 23° from a": 1.88}, "birefringence_at_long_wavelengths": 0.051, "birefringence_at_589_nm": 0.055, "abbe_number": 29, "onset_of_direct_absorption_at_1_per_μm_eV": 4.39, "onset_above_band_gap_eV": 0.09, "onset_of_direct_absorption_at_10_per_μm_eV": 5.2, "direct_absorption_at_589_nm_per_μm": 0, "efficiency_of_an_ideal_solar_cell_0.5_μm_thick_by_direct_absorption_percent": 0.0}, "structure": {"cell": {"a": 13.713, "b": 8.114, "c": 6.52, "beta": 95.29}, "sites": [["Ca", "2a", 0, 0, 0], ["Ga", "4i", 0.1838, 0, 0.6309], ["Br", "4i", 0.1805, 0, 0.269], ["Br", "4i", 0.3445, 0, 0.762], ["Br", "8j", 0.0949, 0.2288, 0.7417]], "relaxed_in": "r²SCAN+rVV10", "starting_structure": "a calculated one from the Open Quantum Materials Database"}, "ground_state": {"method": "r²SCAN+rVV10", "program": "dft", "energy_above_hull_meV_per_atom": 6, "magnetic_order": "none"}, "notes_on_the_results": {"notes": ["Every transition is moved up by 0.78 eV, which makes the least direct gap 4.30 eV, as in HSE06. That is also its band gap, to within 0.02 eV.", "The transition across r²SCAN+rVV10's least direct gap, at Γ, is weak: its Kane energy 2|p|²/m is 0.90 eV, as a mean over polarisations. That is summed over the 2 transitions within about 0.03 eV of the lowest. The first transition at that point whose mean Kane energy is 1 eV or more lies 0.09 eV higher.", "Some polarisation reaches 1 per μm at 4.33 eV, and at 4.59 eV all of them do, a spread of 0.27 eV. The first polarisation lies along b and the last along a, 90° apart.", "Up to 11 eV, the mean ε₂, smoothed by 0.1 eV, has peaks of 5.4 at 7.8 eV and 4.8 at 9.8 eV.", "Spin–orbit coupling, which is left out, narrows the least direct gap by 0.14 eV, and may move the onsets by as much.", "The remaining notes are on the crystal's structure and ground state.", "The crystal's relaxation moved far from the starting structure.", "The crystal lies 6 meV per atom above another structure of this formula, one built by analogy with a form of CuGa₂Cl₈, in space group P2_1/c."]}, "run_times": {"this_property": ["HSE06 single point with band energies (11 atoms, 18 k-points, bands at 6 k-points): 16 s on 16 vCPUs (AMD EPYC).", "r²SCAN+rVV10 single point with independent-particle optics (11 atoms, 48 k-points, 12-point k-mesh for the optics, 114 bands, k·p interpolation between the k-points): 89 s on 4 vCPUs (Intel Xeon).", "r²SCAN+rVV10 single point with independent-particle optics (11 atoms, 48 k-points, 1 k-point for the optics, 35 empty bands): 38 s on 4 vCPUs (Intel Xeon).", "Together these used 13 vCPU-minutes."]}}